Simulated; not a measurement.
{"formula": "PrPdZn", "space_group": "P-62m", "property": "surface energy and work function", "of": {"face": "(0 0 0 1)", "terminations": ["Pd2Zn3, with Pr3Pd at 1.99 Å beneath it as cut", "Pr3Pd, with Pd2Zn3 at 1.99 Å beneath it as cut"]}, "method": {"name": "r²SCAN on a slab", "program": "our DFT code", "known_error": "In our r²SCAN tests, work functions were 0.2 eV too low on average and up to 0.7 (37 faces of 16 crystals), and five elements' mean surface energies within 21% of measurement; compounds' are untested."}, "notes": ["The surface stress is rough: in our test on one face of a metal, it went from 0.8 to 1.9 N/m with the mesh and the thickness.", "The cut breaks 18.8 Pr–Zn (3.29 to 3.32 Å), 12.5 Pr–Pd (3.01 Å) and 6.3 Pd–Zn (2.67 Å) bonds per nm², for the two new faces together.", "The slab's two sides differ, so its energy and stress are their means, and any pair of numbers is in the order of the terminations.", "The slab is bare and stoichiometric. A learned potential (PET-OMat) chose its cut and starting positions, from which r²SCAN relaxed it, with its middle held. A reconstruction may have been missed, and no other thickness was tried.", "The remaining notes are on the crystal's structure and ground state.", "A real form can lie above another if it is made at high pressure or temperature. DFT can also misrank two forms, as r²SCAN puts rutile above anatase, and hcp Co above bcc.", "Pr is calculated as trivalent, with its 4f electrons held in the core, so their moment and levels are left out. Its PAW file is pslibrary's, regenerated with an added f projector that was set by agreement with VASP."], "caution": "The crystal's structure or ground state is in some doubt; see the notes after the results.", "values": {"mean_surface_energy_J_per_m2": 1.19, "work_function_eV": [4.0, 2.98], "mean_tensile_surface_stress_averaged_over_directions_N_per_m": 0.7, "outer_atoms_move_out_from_slab_middle_A": [{"Pd": -0.06, "Zn": -0.09}, {"Pr": -0.1, "Pd": -0.24}]}, "structure": {"cell": {"a": 7.441, "c": 3.984}, "sites": [["Pr", "3f", 0.4101, 0, 0], ["Pd", "1a", 0, 0, 0], ["Pd", "2d", "1/3", "2/3", 0.5], ["Zn", "3g", 0.7617, 0, 0.5]], "relaxed_in": "r²SCAN", "starting_structure": "a calculated one from the Materials Project", "slab": {"atoms": 27, "thickness_A": 12.0, "surface_cell": {"a": 7.44, "b": 7.44, "gamma": 120.0}}}, "ground_state": {"method": "r²SCAN", "program": "our DFT code", "energy_above_hull_meV_per_atom": 15, "magnetic_order_without_4f_moments": "none"}, "notes_on_the_results": {"notes": ["The remaining notes are on the crystal's structure and ground state.", "The crystal lies 15 meV per atom above another structure of this formula, one built by analogy with a form of LaPdZn, in space group Pnma."]}, "run_times": {"this_property": ["The learned potential PET-OMat, first guess at the structure, which DFT may not use (9 atoms): 8 s on 4 vCPUs (AMD EPYC).", "The learned potential PET-OMat, screening and relaxations of candidate slabs, 3 runs (at most 112 atoms): from 36 s (1 face) to 3.5 min (10 faces) on 16 vCPUs (AMD EPYC), summing to 5.2 min.", "Our DFT code, r²SCAN relaxation in a fixed cell, 5 runs (cell with vacuum): from 37 s (18 atoms, 50 k-points, 5 steps) to 71 s (36 atoms, 25 k-points, 4 steps) on 16 vCPUs (AMD EPYC), summing to 3.8 min.", "Our DFT code, r²SCAN single point, 5 runs (cell with vacuum): from 23 s (27 atoms, 64 k-points) to 66 s (36 atoms, 49 k-points) on 16 vCPUs (AMD EPYC), summing to 3.5 min.", "Our DFT code, r²SCAN single point, 3 runs (9 atoms): from 34 s (1,088 k-points) to 2.1 min (1,232 k-points) on 4 vCPUs (AMD EPYC), summing to 4.7 min.", "Together these used 3.6 vCPU-hours.", "These runs were for 5 cuts of its faces together."]}}